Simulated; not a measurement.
{"material": "A free film of antipolar orthorhombic (Pbca) ZrO2 with (210) faces, 7 layers of cations thick, at its crystal's own lattice, bare", "series": ["A free film of antipolar orthorhombic (Pbca) ZrO2 with (210) faces, at its crystal's own lattice, bare. What changes is the thickness.", "A free film of ZrO2 with faces that come from the fluorite cube's {110}, 7 layers of cations thick, at its crystal's own lattice, bare. What changes is the phase and its face.", "A free film of a compound in the phase antipolar orthorhombic (Pbca) with (210) faces, 7 layers of cations thick, at its crystal's own lattice, bare. What changes is the compound."], "method": "Plane-wave PAW DFT in VASP 6.6.1, with static nuclei and a 600 eV cutoff, on a neutral periodic film of Zr28O56 with 14 Å of vacuum and a dipole correction. It was cut from the crystal's r²SCAN+rVV10 structure (indexed on a cell of 10.068, 5.263 and 5.085 Å at 90.0°, 90.0° and 90.0°), with a face of 5.085 × 14.566 Å at 90.0°. Energies are on a 2×1 k-mesh that is shifted off Γ. Levels are on a 2×2 one with Γ, which can miss a band's edge, and so are HSE06's energies, as differences from r²SCAN+rVV10's. One-shot HSE06 is HSE06's energy and levels on r²SCAN+rVV10's orbitals, without self-consistency. There is no vibrational energy, substrate or electrode. The learned potential PET-MAD, with an electrostatic term of ours, relaxed 2316 arrangements of a face on 5 cuts of the crystal, with the inside held, and then 94 whole films. It also relaxed 5 starts made from the forms that like films take at another thickness or strain, in a smaller cell or in a like compound. With steps from PET-MAD, r²SCAN+rVV10 relaxed 5 structures, and this is the lowest that keeps the phase. The others ended +0.00, +0.31, +0.45 and +0.50 eV from it. No larger cell was searched, and no other phase unless this film or a like one fell into it. Every atom was free, with no symmetry. The other functionals' values are single points on that structure and on its crystal's. By our own marks, a film keeps its phase if at most a twentieth of its middle layers' bonds break, as few are new, and as vectors they lie within 0.35 Å of the crystal's on average. A bond that moves by over 1.2 Å counts as broken.", "known_errors": ["r²SCAN+rVV10's bare surface energies, as means over Wulff shapes, against 17 measured on oxides, nearly all by calorimetry on powders: 28% off on average (our mark is 25%), and 7 are too large in size; the changes between them are 79% off (mark 50%), and 37 of 49 go the right way. This missed our marks. The measurements disagree too: monoclinic ZrO2 has 3.45 J/m² by its heat of solution (Radha et al., 2009), and 1.93 by that of adsorbing water (Drazin and Castro, 2015).", "r²SCAN+rVV10's shifts of the outer atoms, against 18 from diffraction on TiO2, Al2O3, MgO and ZnO: 64% off on average (our mark is 40%), and 12 are too large in size; 16 of 18 have the right sign. This missed our marks.", "The crystals' ionisation energies in HSE06, one-shot or self-consistent, against 9 from photoemission on oxides and GaN: 7% off on average (our mark is 10%), and 3 are too large in size; the changes between them are 71% off (mark 50%), and 24 of 27 go the right way. This missed our marks.", "A search with twice the effort, from another seed, found a lower form, by over 0.02 J/m², in 0 of 40 bare films that keep their phase. The largest gain was 0.00 J/m², or 0% of their mean surface energy.", "The records give the forms so found, but a film with no such start may have missed as much.", "In PBEsol, Quantum ESPRESSO's energies for each area differ from VASP's by 1.1% on average, in 82 of our bare films.", "On average over the 319 of our bare ZrO2 films that had both, one-shot HSE06 differs from self-consistent HSE06 by 0.2% in the energy for each area, +0.05 eV (+0.6%) in the ionisation energy and +0.12 eV (+2.4%) in the gap."], "thickness_at_the_crystal's_density_nm": 1.27, "r²SCAN+rVV10_phase": "Of the 134 bonds that its middle has as cut, it has broken 0, and it has made 0 new. As vectors they lie 0.08 Å from the crystal's. The coordination there is 6.8. So it keeps its phase.", "energies": {"about": "The film's energy over that of its crystal, for the area of its two faces, so it's their mean.", "surface_energy_J_per_m2": {"r²SCAN+rVV10": 1.954, "r²SCAN": 1.712, "PBEsol": 1.606, "LDA": 1.837, "one-shot HSE06": 1.596, "spread_as_percent_of_the_main_value": 18}, "the_compound's_usual_phase": "monoclinic (P2₁/c)", "the_film's_energy_over_that_phase's_crystal_meV_per_cation": {"r²SCAN+rVV10": 666.2, "r²SCAN": 605.1, "PBEsol": 571.4, "LDA": 633.0, "one-shot HSE06": 581.6}, "its_own_crystal's_part_of_that_meV_per_cation": {"r²SCAN+rVV10": 21.0, "r²SCAN": 39.8, "PBEsol": 41.0, "LDA": 26.4, "one-shot HSE06": 54.5}}, "r²SCAN+rVV10_stress": {"about": "The film's stress beyond its crystal's, as the mean of its two faces. It's positive where a face would shrink, and x is along the cell's first axis.", "surface_stress_N_per_m": {"xx": -1.74, "yy": 3.54, "xy": 0.0}}, "levels_eV": {"the_top's_vacuum_over_the_bottom's": {"r²SCAN+rVV10": -0.13, "r²SCAN": -0.13, "PBEsol": -0.13, "LDA": -0.12}, "about_the_edges": "Against the vacuum beside each face. The film's own edges are its last filled and first empty levels, wherever in the film they lie. The crystal's edges are those of the bulk, placed by the mean potential at the middle layers' cations, so they leave out surface states and confinement.", "the_film's_own_edges": {"r²SCAN+rVV10": {"top": {"ionisation_energy": 5.45, "electron_affinity": 1.88}, "bottom": {"ionisation_energy": 5.58, "electron_affinity": 2.01}, "gap": 3.57}, "one-shot HSE06": {"top": {"ionisation_energy": 6.21, "electron_affinity": 1.43}, "bottom": {"ionisation_energy": 6.34, "electron_affinity": 1.55}, "gap": 4.79}}, "the_crystal's_edges": {"r²SCAN+rVV10": {"top": {"ionisation_energy": 6.25, "electron_affinity": 1.89}, "bottom": {"ionisation_energy": 6.38, "electron_affinity": 2.02}, "gap": 4.36}, "one-shot HSE06": {"top": {"ionisation_energy": 7.0, "electron_affinity": 1.43}, "bottom": {"ionisation_energy": 7.13, "electron_affinity": 1.56}, "gap": 5.57}}}, "r²SCAN+rVV10_structure": {"about": "Coordinations are Hoppe's effective ones, with their weighted bond lengths. An anion's charge is Bader's, with its hydrogens'. A face's anions are those down to 1.2 Å under its outer layer of cations.", "space_group_within_0.05_A": "Pc", "its_cut_leaves_two_like_faces": false, "the_crystal": {"coordination": 6.8, "bond_A": 2.151, "bader_charge_e": 2.68, "anions": ["8 O on 3 cations at 2.12 Å, -1.34 e", "8 O on 4 cations at 2.19 Å, -1.35 e"]}, "layers_of_cations_from_the_top": {"coordination": [5.3, 6.7, 6.9, 6.8, 6.8, 6.6, 4.6], "bond_A": [2.076, 2.146, 2.147, 2.15, 2.151, 2.152, 2.051], "bader_charge_e": [2.59, 2.66, 2.68, 2.68, 2.68, 2.66, 2.59]}, "spacings_between_them_A": [1.303, 2.223, 1.528, 2.047, 1.684, 1.836], "their_changes_from_the_crystal's_percent": [-17.1, 7.5, -2.7, -1.0, 7.2, -11.2], "each_face's_anions_and_any_foreign_ones_inside": {"top": ["2 O on 2 cations at 2.00 Å, -1.25 e", "8 O on 3 cations at 2.12 Å, -1.32 e"], "bottom": ["4 O on 2 cations at 2.01 Å, -1.27 e", "4 O on 3 cations at 2.16 Å, -1.32 e"]}, "cell_A": [[5.085, 0.0, 0.0], [0.0, 14.566, 0.0], [0.0, 0.0, 25.9]], "fractional_positions": {"O": "0.0020 0.6095 0.7295; 0.4975 0.1095 0.7295; 0.4048 0.3058 0.7283; 0.0947 0.8058 0.7283; 0.9798 0.1234 0.7266; 0.5197 0.6234 0.7266; 0.9015 0.3707 0.7092; 0.5980 0.8706 0.7092; 0.3903 0.4764 0.6820; 0.1092 0.9764 0.6820; 0.9975 0.2297 0.6482; 0.5020 0.7297 0.6482; 0.8885 0.5323 0.6452; 0.6110 0.0323 0.6451; 0.5022 0.2249 0.6446; 0.9973 0.7249 0.6446; 0.5005 0.3732 0.5926; 0.9990 0.8732 0.5926; 0.1211 0.0682 0.5904; 0.3784 0.5682 0.5904; 0.9992 0.3810 0.5875; 0.5003 0.8810 0.5875; 0.6296 0.1301 0.5537; 0.8698 0.6301 0.5537; 0.3707 0.7343 0.5411; 0.1287 0.2343 0.5411; 0.9967 0.4839 0.5079; 0.5027 0.9839 0.5079; 0.6327 0.3015 0.5064; 0.8667 0.8015 0.5064; 0.0042 0.9886 0.5053; 0.4953 0.4886 0.5053; 0.4995 0.6351 0.4508; 0.9999 0.1351 0.4508; 0.3654 0.8262 0.4484; 0.1340 0.3262 0.4484; 0.5017 0.1431 0.4473; 0.9977 0.6431 0.4473; 0.8619 0.8930 0.4125; 0.6375 0.3930 0.4125; 0.1309 0.4938 0.4025; 0.3686 0.9938 0.4025; 0.6337 0.5633 0.3670; 0.8657 0.0633 0.3670; 0.5109 0.2458 0.3659; 0.9886 0.7458 0.3659; 0.4835 0.7523 0.3640; 0.0159 0.2524 0.3640; 0.3595 0.0785 0.3123; 0.1399 0.5785 0.3122; 0.0054 0.3949 0.3047; 0.4940 0.8948 0.3046; 0.9795 0.8978 0.3046; 0.5198 0.3978 0.3046; 0.7030 0.6578 0.2706; 0.7962 0.1578 0.2705", "Zr": "0.7543 0.5038 0.7142; 0.7452 0.0038 0.7142; 0.7281 0.2341 0.7119; 0.7714 0.7341 0.7118; 0.2588 0.6107 0.6645; 0.2407 0.1107 0.6645; 0.2518 0.3480 0.6609; 0.2477 0.8480 0.6609; 0.7559 0.2562 0.5799; 0.7436 0.7562 0.5799; 0.7420 0.4941 0.5739; 0.7575 0.9941 0.5739; 0.2497 0.3673 0.5199; 0.2498 0.8673 0.5199; 0.2534 0.1092 0.5159; 0.2460 0.6092 0.5159; 0.7557 0.5164 0.4419; 0.7437 0.0164 0.4419; 0.7619 0.2604 0.4358; 0.7376 0.7604 0.4358; 0.2533 0.1292 0.3801; 0.2461 0.6292 0.3801; 0.2652 0.3763 0.3676; 0.2342 0.8763 0.3676; 0.7620 0.2817 0.3056; 0.7374 0.7817 0.3056; 0.7829 0.5292 0.3004; 0.7164 0.0292 0.3004"}}, "run_times": ["a crystal's r²SCAN+rVV10 relaxation in VASP, with steps from PET-MAD, 2 runs (12 to 24 atoms): 274 to 554 s each on 16 vCPUs (AMD EPYC).", "a search of the faces with the learned potential PET-MAD, 6 runs (84 atoms): 275 to 1,303 s each on 16 vCPUs (AMD EPYC, Intel Xeon).", "a film's r²SCAN+rVV10 relaxation in VASP, with steps from PET-MAD, 5 runs (84 atoms): 669 to 1,779 s each on 32 vCPUs (AMD EPYC).", "relaxations with the learned potential PET-MAD, 3 runs (84 atoms): 37 to 59 s each on 8 vCPUs (AMD EPYC, Intel Xeon).", "a film's single points in VASP, in r²SCAN+rVV10, r²SCAN, PBEsol and the LDA, with Bader's charges by critic2 (84 atoms): 1,876 s on 32 vCPUs (Intel Xeon).", "a film's one-shot HSE06 single point in VASP, after one in r²SCAN+rVV10 (84 atoms): 3,079 s on 32 vCPUs (AMD EPYC).", "a crystal's single points in VASP, in r²SCAN+rVV10, r²SCAN, PBEsol and the LDA, with Bader's charges by critic2, 3 runs (12 to 24 atoms): 179 to 523 s each on 16 vCPUs (AMD EPYC).", "a crystal's one-shot HSE06 single point in VASP, after one in r²SCAN+rVV10, 2 runs (24 atoms): 330 to 852 s each on 16 vCPUs (AMD EPYC).", "a crystal's one-shot HSE06 single point in VASP, after one in r²SCAN+rVV10 (12 atoms): 197 s on 8 vCPUs (AMD EPYC)."]}